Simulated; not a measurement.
{"material": "ZnO with Be on 25% of the cation sites, stress-free", "series": ["ZnO with 12 X on cation sites, in a cell of 48 formula units, stress-free: the element X changes", "ZnO with n Be on cation sites, in a cell of 48 formula units, stress-free: the number n changes"], "method": "Plane-wave PAW DFT in our DFT code, with static nuclei, in a neutral periodic cell of 48 formula units, Zn36Be12O48. Structures were searched with the learned potential PET-MAD, which also proposed the steps, and relaxed on r²SCAN+rVV10's forces at the k-point (¼, ¼, ¼). Values in r²SCAN, PBEsol and LDA are each relaxed again in that functional, on its own lattice, and HSE06's are single points on the r²SCAN+rVV10 structures. Energies, gaps and charges are taken on four k-points that include Γ, after a search for lower electronic states, which also tries spin in the main method, and in the others if the gap is narrow. A gap is between the last filled and the first empty level there, a defect's included. The smooth cutoff is centred at 570 eV, or 510 eV in HSE06. The cell's size and c/a are free, and it keeps its hexagonal shape. The cations are in one fixed quasi-random arrangement. Coordinations are Hoppe's effective ones, with their weighted bond lengths. The dopants' and vacancies' sites aren't searched again in the reversed state, so it can differ in energy. Uniform reversal is a climbing elastic band on which the columns of atoms along c are held in step. The atoms are otherwise free. A barrier is its top over the starting state. That top wasn't tested for a second unstable direction, so a lower way may lie beside it. The polarisation is half the charge that a reversal moves along c, by Berry phases. Those phases, and the images' and the reversed state's energies, are at (¼, ¼, ¼). The steepest slope is the field along c at which the band's own path would run downhill throughout. Nothing is relaxed in a field, so it only estimates the intrinsic coercive field. Real films switch by nuclei and moving walls, at lower fields. The free path holds no atoms, and its barrier depends on the cell's size. It was searched with PET-MAD, on which its way between the saddles rests. The other methods have only the saddle that is highest in the main one.", "known_errors": ["The checks against measurements give mean differences, for r²SCAN+rVV10 unless another method is named. Our marks were set beforehand. A value's is in brackets, and changes between compositions or stresses have to be within 50% of their size, with 80% going the right way.", "The polarisation, against the remanent one of AlScN, AlBN, AlYN, AlGdN, GaScN and ZnMgO films: 7% off on 15 values (mark 10%); the changes are 37% off; 6 of 6 go the right way. This met our marks.", "The steepest slope of a uniform reversal's energy against its polarisation, in stress-free cells, against alloy films' coercive fields: 4.0 times as large on 9 values (mark 50%). This missed our marks. In clamped AlScN it's 6 times. Films switch by nuclei and moving walls.", "That slope's relative changes, against those of coercive fields: the changes are 39% off; 12 of 14 go the right way. This met our marks.", "Barriers have no measured values. Other dopants weren't checked, nor the effects of vacancies.", "VASP's r²SCAN+rVV10 differs by 1% on 6 barriers (of 228 meV per formula unit on average).", "In undoped crystals, on 24 barriers (of 409 meV per formula unit on average), the differences from the RPA are 3% for r²SCAN+rVV10, 4% for r²SCAN, 8% for PBEsol, 4% for LDA and 2% for HSE06.", "The free path is searched twice, the second time harder, and the lower sound one is kept. ", "Our DFT code warns that the Berry phases' mesh is coarse, but 2×2×4 k-points changed 7 polarisations by 0.2% at most.", "Another quasi-random arrangement of the dopants changed 12 uniform barriers by 4% on average, and 19 meV per formula unit at most."], "starting_state": {"r²SCAN+rVV10": {"a_A": 3.089, "c_A": 4.976, "c_over_a": 1.611, "mean_u": 0.3802, "least_and_most_buckling_of_a_column_A": [0.51, 0.82], "volume_per_cation_site_A3": 20.55, "by_element": {"Zn": {"coordination": 4.0, "bond_A": 1.958, "bader_charge_e": 1.28}, "Be": {"coordination": 3.9, "bond_A": 1.686, "bader_charge_e": 1.76}, "O": {"coordination": 3.4, "bond_A": 1.843, "bader_charge_e": -1.41}}}, "gap_eV": {"r²SCAN+rVV10": 2.09, "HSE06": 3.42}}, "uniform_reversal": {"by the layered hexagonal structure": {"motion": "Each buckled layer flattens, and buckles the other way.", "barrier_meV_per_formula_unit": {"r²SCAN+rVV10": 180.9, "r²SCAN": 180.2, "PBEsol": 184.0, "LDA": 196.9, "HSE06": 179.3}, "polarisation_uC_per_cm2": {"r²SCAN+rVV10": 92.6, "r²SCAN": 92.0, "PBEsol": 92.8, "LDA": 95.5}, "steepest_slope_as_a_field_there_and_back_MV_per_cm": {"r²SCAN+rVV10": [23.7, 24.9], "r²SCAN": [23.3, 24.7], "PBEsol": [23.9, 25.2], "LDA": [27.1, 27.0]}, "reversed_state's_energy_meV_per_formula_unit": {"r²SCAN+rVV10": -3.1, "r²SCAN": -3.0, "PBEsol": -2.7, "LDA": -2.7}, "r²SCAN+rVV10": {"anions'_mean_travel_against_the_cations_A": 1.193, "effective_charge_of_an_anion_over_that_travel_e": -1.99, "images": {"charge_switched_uC_per_cm2": [0.0, 3.5, 9.3, 21.0, 40.7, 66.1, 95.1, 121.9, 145.9, 164.9, 176.3, 181.9, 185.2], "energy_meV_per_formula_unit": [0.0, 6.5, 24.0, 59.3, 114.3, 163.6, 181.1, 163.2, 111.4, 54.4, 19.3, 2.6, -3.1], "largest_force_left_eV_per_A": 0.03}}, "top": {"r²SCAN+rVV10": {"a_A": 3.21, "c_A": 4.626, "c_over_a": 1.441, "mean_u": 0.503, "least_and_most_buckling_of_a_column_A": [-0.03, 0.01], "volume_per_cation_site_A3": 20.64, "by_element": {"Zn": {"coordination": 3.9, "bond_A": 1.98, "bader_charge_e": 1.31}, "Be": {"coordination": 3.0, "bond_A": 1.608, "bader_charge_e": 1.76}, "O": {"coordination": 2.8, "bond_A": 1.793, "bader_charge_e": -1.42}}}, "gap_eV": {"r²SCAN+rVV10": 2.1, "HSE06": 3.37}}}}, "lowest_free_path_found": {"search": "PET-MAD relaxed 10 paths, towards 1 reversed state. The one that was kept, by its r²SCAN+rVV10 top, began as the route by the layered hexagonal structure, taken by single columns. It has 13 high summits in PET-MAD, of which r²SCAN+rVV10 refined 1.", "barrier_meV_per_formula_unit": {"r²SCAN+rVV10": 52.3, "r²SCAN": 46.4, "PBEsol": 46.9, "LDA": 54.2, "HSE06": 38.3}, "r²SCAN+rVV10": {"barrier_eV_per_cell": 2.51, "barrier_over_the_lowest_uniform_one": 0.29, "columns_at_the_top": {"under a fifth of the way": 8, "on their way": 1, "over four fifths of the way": 15}}, "top": {"r²SCAN+rVV10": {"a_A": 3.094, "c_A": 5.078, "c_over_a": 1.641, "mean_u": 0.5387, "least_and_most_buckling_of_a_column_A": [-0.87, 0.71], "volume_per_cation_site_A3": 21.05, "by_element": {"Zn": {"coordination": 3.9, "bond_A": 1.957, "bader_charge_e": 1.29}, "Be": {"coordination": 3.9, "bond_A": 1.675, "bader_charge_e": 1.76}, "O": {"coordination": 3.4, "bond_A": 1.837, "bader_charge_e": -1.41}}}, "gap_eV": {"r²SCAN+rVV10": 1.93, "HSE06": 3.26}}}, "changes": {"from": "ZnO, stress-free", "the barrier to uniform reversal by the layered hexagonal structure, in meV per formula unit": {"r²SCAN+rVV10": 73.3, "r²SCAN": 61.4, "PBEsol": 62.3, "LDA": 72.5, "HSE06": 48.1, "methods_agree_on_the_sign": "yes"}, "the barrier on the lowest free path found, in meV per formula unit": {"r²SCAN+rVV10": -14.6, "r²SCAN": -15.5, "PBEsol": -12.9, "LDA": -13.0, "HSE06": -17.4, "methods_agree_on_the_sign": "yes"}, "the polarisation that reverses by the layered hexagonal structure, in μC/cm²": {"r²SCAN+rVV10": 7.2, "r²SCAN": 7.1, "PBEsol": 7.2, "LDA": 7.2, "methods_agree_on_the_sign": "yes"}}, "r²SCAN+rVV10_structure_at_the_top_by_the_layered_hexagonal_structure": {"cell_A": [[9.629, 0.0, 0.0], [0.0, 11.119, 0.0], [0.0, 0.0, 9.252]], "fractional_positions": {"Zn": "0.9921 0.9902 0.9671; 0.1843 0.2423 0.9781; 0.9941 0.1727 0.2188; 0.1669 0.4259 0.2114; 0.0140 0.9947 0.4691; 0.1829 0.2485 0.4647; 0.0126 0.1647 0.7221; 0.1865 0.4172 0.7256; 0.0019 0.5055 0.9637; 0.0002 0.6669 0.2215; 0.1708 0.9049 0.1887; 0.0107 0.4988 0.4735; 0.1858 0.7490 0.4646; 0.0120 0.6737 0.7147; 0.1863 0.9112 0.7454; 0.3402 0.1557 0.2170; 0.5034 0.4267 0.2211; 0.4827 0.2537 0.4664; 0.3441 0.5043 0.9715; 0.4860 0.7635 0.9622; 0.4981 0.9015 0.2131; 0.4832 0.7451 0.4723; 0.4829 0.9200 0.7158; 0.8270 0.2469 0.9635; 0.6731 0.1747 0.2321; 0.6532 0.0021 0.4702; 0.8369 0.2552 0.4790; 0.6459 0.1782 0.7146; 0.8279 0.4194 0.7214; 0.6555 0.4944 0.9638; 0.8265 0.7553 0.9668; 0.8239 0.9115 0.2244; 0.6524 0.4966 0.4749; 0.8281 0.7463 0.4717; 0.6509 0.6587 0.7236; 0.8260 0.9206 0.7125", "Be": "0.1640 0.7439 0.9710; 0.3801 0.0278 0.9650; 0.5079 0.2453 0.9872; 0.3306 0.9948 0.4649; 0.3380 0.1752 0.7323; 0.4851 0.4161 0.7219; 0.3387 0.6635 0.2056; 0.3334 0.4999 0.4632; 0.3352 0.6609 0.7303; 0.6587 0.0110 0.9665; 0.8302 0.4284 0.2177; 0.6629 0.6582 0.2138", "O": "0.9998 0.9948 0.2194; 0.1733 0.2526 0.2242; 0.0055 0.1691 0.4666; 0.1939 0.4238 0.4717; 0.0079 0.9917 0.7194; 0.1933 0.2412 0.7217; 0.0053 0.1637 0.9773; 0.1703 0.4142 0.9682; 0.9783 0.4906 0.2225; 0.1961 0.7357 0.2325; 0.0038 0.6723 0.4548; 0.1946 0.9234 0.4732; 0.0101 0.5003 0.7170; 0.1952 0.7364 0.7067; 0.0160 0.6786 0.9843; 0.1511 0.8838 0.9635; 0.3372 0.9924 0.1565; 0.4997 0.2550 0.2403; 0.3346 0.1334 0.4684; 0.4715 0.4275 0.4576; 0.3365 0.0318 0.7783; 0.4679 0.2680 0.7119; 0.3696 0.1721 0.9846; 0.5029 0.3870 0.9877; 0.3347 0.5221 0.1984; 0.5029 0.7224 0.2140; 0.3347 0.6360 0.4719; 0.4684 0.9194 0.4671; 0.3586 0.5116 0.7423; 0.4699 0.7459 0.7229; 0.3104 0.6805 0.9689; 0.5163 0.9400 0.9639; 0.6569 0.0033 0.2409; 0.8298 0.2825 0.2159; 0.6625 0.1772 0.4779; 0.8315 0.4254 0.4904; 0.6540 0.0042 0.6994; 0.8337 0.2423 0.7299; 0.6462 0.1590 0.9705; 0.8322 0.4202 0.9524; 0.6874 0.5130 0.2212; 0.8026 0.7369 0.2090; 0.6578 0.6681 0.4909; 0.8338 0.9176 0.4690; 0.6326 0.4782 0.7197; 0.8330 0.7461 0.7324; 0.6524 0.6658 0.9506; 0.7988 0.9353 0.9705"}}, "run_times": ["one route's r²SCAN+rVV10 relaxations and elastic bands in our DFT code, with starts and steps from PET-MAD (96 atoms): 686 s on 8 vCPUs (AMD EPYC).", "a search for paths with PET-MAD, and its r²SCAN+rVV10 saddles in our DFT code, 2 runs (96 atoms): 1,726 to 3,915 s each on 16 vCPUs (AMD EPYC).", "r²SCAN+rVV10 single points in our DFT code, with a search for lower electronic states and Bader charges (96 atoms): 903 s on 8 vCPUs (Intel Xeon).", "the phases, bands and saddle relaxed again in r²SCAN, in our DFT code, with steps from PET-MAD (96 atoms): 492 s on 8 vCPUs (Intel Xeon).", "r²SCAN single points in our DFT code, with a search for lower electronic states (96 atoms): 123 s on 8 vCPUs (Intel Xeon).", "the phases, bands and saddle relaxed again in PBEsol, in our DFT code, with steps from PET-MAD (96 atoms): 429 s on 8 vCPUs (Intel Xeon).", "PBEsol single points in our DFT code, with a search for lower electronic states (96 atoms): 140 s on 8 vCPUs (Intel Xeon).", "the phases, bands and saddle relaxed again in LDA, in our DFT code, with steps from PET-MAD (96 atoms): 331 s on 8 vCPUs (Intel Xeon).", "LDA single points in our DFT code, with a search for lower electronic states (96 atoms): 85 s on 8 vCPUs (Intel Xeon).", "HSE06 single points in our DFT code, with a search for lower electronic states (96 atoms): 762 s on 16 vCPUs (AMD EPYC).", "r²SCAN+rVV10 single points in our DFT code, with a search for lower electronic states and Berry phases (96 atoms): 313 s on 8 vCPUs (Intel Xeon).", "r²SCAN single points in our DFT code, with a search for lower electronic states and Berry phases (96 atoms): 158 s on 8 vCPUs (Intel Xeon).", "PBEsol single points in our DFT code, with a search for lower electronic states and Berry phases (96 atoms): 321 s on 8 vCPUs (Intel Xeon).", "LDA single points in our DFT code, with a search for lower electronic states and Berry phases (96 atoms): 81 s on 8 vCPUs (AMD EPYC)."]}